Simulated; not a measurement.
{"formula": "CaMg3O4", "space_group": "Pmmm", "property": "Seebeck coefficient against doping and temperature", "of": {"carriers": "electrons"}, "method": {"name": "Boltzmann equation at a constant relaxation time, on HSE06's bands with spin–orbit coupling, as our own script fitted them to its levels and r²SCAN's", "program": "The DFT code and BoltzTraP2 26.3.1", "known_error": "In our only tests with gaps over 1 eV in r²SCAN, on three oxides and TiCoSb, whose gaps reach 2.2 eV, it fell short of all 14 measured coefficients, typically by a third."}, "notes": ["BoltzTraP2 interpolated the bands from 197 k-points that symmetry leaves distinct, and misses further points near the edges by about 1 meV.", "Each mass is that of one parabolic band with as many electrons and the same conductivity or Seebeck coefficient.", "The values without an axis are for grains of all orientations side by side.", "While one sign of carrier conducts, the coefficient depends on how the relaxation time changes with energy, and not on its length. The second set of values has scattering in proportion to the density of states, which in doped crystals missed measurements by more, nearly always falling short, and sometimes had the wrong sign.", "The highest power factor is sought among the dopings of 10¹⁷ to 10²¹ per cm³ that give the coefficient the carriers' own sign, and leave the Fermi level within 0.5 eV of the gap.", "Doping only moves the Fermi level in the static crystal's bands, which is crude at 10²¹ per cm³. Phonon drag and polarons are left out, and whether the crystal can be so doped or so heated isn't calculated.", "The remaining notes are on the crystal's structure and ground state.", "The gap in r²SCAN is typically 20 to 30% too narrow, by our tests."], "caution": "Some of these results are doubtful; see the notes after them.", "values": {"net_doping_per_cm3": [1e+18, 1e+19, 1e+20, 1e+21], "seebeck_coefficient_microvolt_per_K": {"300 K": [-359, -174, -50, null], "600 K": [-449, -256, -95, null], "900 K": [-503, -307, -132, null]}, "seebeck_coefficient_with_scattering_by_density_of_states_microvolt_per_K": {"300 K": [-311, -134, -31, null], "600 K": [-401, -210, -63, null], "900 K": [-453, -259, -92, null]}, "seebeck_coefficient_by_axis_microvolt_per_K": {"a": {"300 K": [-360, -174, -50, null], "600 K": [-450, -256, -95, null], "900 K": [-503, -307, -132, null]}, "b": {"300 K": [-359, -174, -50, null], "600 K": [-449, -256, -95, null], "900 K": [-503, -307, -132, null]}, "c": {"300 K": [-359, -173, -50, null], "600 K": [-449, -256, -94, null], "900 K": [-503, -307, -131, null]}}, "conductivity_over_relaxation_time_1e18_per_ohm_m_s": {"300 K": [0.079, 0.78, 7.4, null], "600 K": [0.077, 0.76, 7.3, null], "900 K": [0.075, 0.74, 7.2, null]}, "conductivity_over_relaxation_time_by_axis_1e18_per_ohm_m_s": {"a": {"300 K": [0.079, 0.78, 7.4, null], "600 K": [0.077, 0.76, 7.3, null], "900 K": [0.075, 0.75, 7.2, null]}, "b": {"300 K": [0.078, 0.78, 7.3, null], "600 K": [0.076, 0.76, 7.3, null], "900 K": [0.074, 0.74, 7.1, null]}, "c": {"300 K": [0.079, 0.78, 7.4, null], "600 K": [0.077, 0.76, 7.3, null], "900 K": [0.075, 0.75, 7.2, null]}}, "fermi_level_above_the_conduction_band_bottom_eV": {"300 K": [-0.04, 0.03, 0.21, null], "600 K": [-0.14, -0.01, 0.2, null], "900 K": [-0.26, -0.07, 0.18, null]}, "conductivity_mass_in_electron_masses": {"300 K": [0.36, 0.36, 0.38, null], "600 K": [0.37, 0.37, 0.39, null], "900 K": [0.38, 0.38, 0.39, null]}, "seebeck_mass_in_electron_masses": {"300 K": [0.35, 0.35, 0.36, null], "600 K": [0.36, 0.36, 0.36, null], "900 K": [0.36, 0.36, 0.36, null]}, "highest_power_factor_over_relaxation_time_1e10_W_per_m_K2_s": {"300 K": 2.5, "600 K": 6.9, "900 K": 12}, "doping_at_that_power_factor_per_cm3": {"300 K": 2e+19, "600 K": 5e+19, "900 K": 1e+20}, "seebeck_coefficient_at_that_power_factor_microvolt_per_K": {"300 K": -129, "600 K": -130, "900 K": -134}, "gap_of_these_bands_eV": 5.74}, "structure": {"cell": {"a": 3.067, "b": 4.426, "c": 6.198}, "sites": [["Ca", "1a", 0, 0, 0], ["Mg", "1c", 0, 0, 0.5], ["Mg", "2t", 0.5, 0.5, 0.2617], ["O", "1e", 0, 0.5, 0], ["O", "1g", 0, 0.5, 0.5], ["O", "2s", 0.5, 0, 0.2734]], "relaxed_in": "r²SCAN", "starting_structure": "a calculated one from the Open Quantum Materials Database"}, "ground_state": {"method": "r²SCAN", "program": "dft", "energy_above_hull_meV_per_atom": 101, "magnetic_order": "none"}, "notes_on_the_results": {"notes": ["The bands are r²SCAN's, corrected by a fit to HSE06's own levels at 68 k-points. Near the edges the fit misses a point that is left out of it by about 3 meV, on average.", "The bands have a gap of 5.74 eV, against a gap of 4.90 eV in r²SCAN with spin–orbit coupling.", "Within 0.3 eV of their bottom, the conduction bands have minima at Γ (one valley).", "A null Seebeck coefficient at one doping is where the Fermi level would lie over 0.5 eV beyond the gap, which wasn't calculated."]}, "run_times": {"this_property": ["r²SCAN+SOC single point with band energies, 2 runs (8 atoms, 108 k-points): 6 s (bands at 84 k-points) and 20 s (bands at 138 k-points) on 16 vCPUs.", "r²SCAN+SOC single point with band energies, 2 runs (8 atoms, 108 k-points): 10 s (bands at 22 k-points) and 17 s (bands at 33 k-points) on 4 vCPUs (Intel Xeon).", "Gaussian-process model of a hybrid's correction to the bands, 3 runs: 1 to 3 s each on 4 vCPUs (Intel Xeon), summing to 6 s.", "HSE06+SOC single point with band energies, 2 runs (8 atoms, 72 k-points, light settings): 19 s (bands at 20 k-points) and 29 s (bands at 26 k-points) on 16 vCPUs.", "BoltzTraP2, band interpolation and Boltzmann transport (8 atoms, 9 bands, 197 irreducible k-points): 8 s on 4 vCPUs (Intel Xeon).", "BoltzTraP2, band interpolation and search for valleys (8 atoms, 9 bands, 197 irreducible k-points): 5 s on 4 vCPUs (Intel Xeon).", "Together these used 23 vCPU-minutes."]}}